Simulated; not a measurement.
{"formula": "MgFe6Sn6", "space_group": "P6/mmm", "property": "relaxed structure and formation energy", "method": {"name": "r²SCAN", "program": "dft", "known_error": "On magnetic metals in our tests, it missed measured formation enthalpies by 0.08 eV per atom and volumes by 2% on average. Its competing phases and elements may have used any of our builds. Put on one zero, their energies agreed within 0.13 meV per atom in nine of ten, but about one magnetic run in fifty ended in another state."}, "notes": ["A learned potential took the relaxation's first steps, and DFT finished it. No distortion of lower symmetry was looked for, except any that an order of spins or orbitals brings, so the crystal may be unstable against one.", "The values with spin–orbit coupling rest on a further run, with no atom moved and the spins started along c. All the others leave it out.", "The hull is built from a list of measured and predicted phases of these elements, in the same method. Most of those were relaxed by a learned potential and then loosely by DFT, which in a few left the potential's cell as it was.", "In our tests the cohesive energies of 22 transition metals missed by 0.4 eV per atom on average, and a compound carries its elements' errors in proportion.", "The states at the Fermi level are averaged over about 0.1 eV.", "A label such as Sn1 counts that element's sites, in the structure's order.", "Our list of phases has no other structure of this formula, so none was compared.", "r²SCAN puts the magnetic metals Cr, Fe and Co too low in energy beside many of their compounds, so one that has been made can seem unstable, most of all where that element is among its competing phases. In our tests, the formation energies of CoSb, Co₂P, Zr₂Co, HfCo₂, FeGe, FeSi and Cr₃Si lay about 0.1 to 0.2 eV per atom above measured ones, but those of Pt's alloys with Cr or Fe (CrPt₃, FePt, FePt₃ and Fe₃Pt) lay about as far below. r²SCAN puts grey tin, the reference for Sn, about 0.1 eV per atom too far below white tin, the metal (against the real difference in Mehl et al., arXiv:2010.07168). So a metal's formation energy can be about 0.1 eV too high for each Sn atom, as our fit to measured intermetallics also finds, with a wide scatter. That changes its energy above the hull only where elemental Sn is a competing phase.", "r²SCAN can give a metal moments that are too large, or that the real one lacks, and can choose the wrong order."], "structure": {"cell": {"a": 5.376, "c": 8.922}, "sites": [["Mg", "1a", 0, 0, 0], ["Fe", "6i", 0.5, 0, 0.2469], ["Sn", "2c", "1/3", "2/3", 0], ["Sn", "2d", "1/3", "2/3", 0.5], ["Sn", "2e", 0, 0, 0.3307]], "relaxed_in": "r²SCAN", "before_relaxation": {"source": "a guess, made by putting other elements into another crystal's structure, and relaxing or resizing it with learned potentials", "space_group": "P6/mmm", "cell": {"a": 5.395, "c": 9.008}, "sites": [["Mg", "1a", 0, 0, 0], ["Fe", "6i", 0.5, 0, 0.2488], ["Sn", "2c", "1/3", "2/3", 0], ["Sn", "2d", "1/3", "2/3", 0.5], ["Sn", "2e", 0, 0, 0.3323]]}}, "values": {"formation_energy_eV_per_atom": 0.067, "energy_above_hull_meV_per_atom": 97, "cohesive_energy_eV_per_atom": 3.72, "band_gap_eV": 0.0, "states_at_fermi_level_per_eV_per_atom": 0.22, "unenhanced_sommerfeld_coefficient_mJ_per_K2_per_mol_of_atoms": 0.51, "density_g_per_cm3": 7.97, "volume_Å3_per_atom": 17.18, "magnetic_order": "antiferromagnetic", "kind_of_order_is_decided_in_this_method": true, "net_moment_μB_per_formula_unit": 0.0, "formation_energy_with_spin_orbit_eV_per_atom": 0.068, "band_gap_with_spin_orbit_eV": 0.0, "states_at_fermi_level_with_spin_orbit_per_eV_per_atom": 0.21, "dimensions_of_bonding": 3, "is_polar": false, "nearest_neighbours_Å": {"Fe–Fe": 2.69, "Fe–Sn": 2.69, "Mg–Sn": 2.95}, "neighbours": {"Mg": "8 Sn (2 at 2.95 and 6 at 3.10 Å) and 12 Fe at 3.48 Å", "Fe": "4 Fe at 2.69 Å, 6 Sn (2 at 2.69, 2 at 2.74 and 2 at 2.79 Å) and 2 Mg at 3.48 Å [distorted icosahedron]", "Sn1": "6 Fe at 2.69 Å, 3 Mg at 3.10 Å and 3 Sn at 3.10 Å", "Sn2": "6 Fe at 2.74 Å and 9 Sn (3 at 3.10 and 6 at 3.45 Å)", "Sn3": "6 Fe at 2.79 Å, 1 Mg at 2.95 Å and 7 Sn (1 at 3.02 and 6 at 3.45 Å)"}, "lowest_mixture_of_other_formulas": [{"formula": "Fe", "share_of_atoms": 0.462}, {"formula": "Sn", "share_of_atoms": 0.423}, {"formula": "Mg2Sn", "space_group": "Fm-3m", "share_of_atoms": 0.115, "formation_energy_eV_per_atom": -0.26, "structure_is_from": "the Materials Project"}], "energy_above_that_mixture_meV_per_atom": 97}, "notes_on_the_results": {"notes": ["The formation energy is relative to hcp Mg, ferromagnetic bcc Fe and grey Sn.", "The relaxed crystal is itself among the listed phases, one built by analogy with a form of MgFe₆Ge₆."]}, "run_times": {"relaxation_and_ground_state": ["The learned potential PET-OMat, first guess at the structure, which DFT may not use (13 atoms): 8 s on 4 vCPUs (AMD EPYC).", "r²SCAN single point, 4 runs (13 atoms): from 8 s (320 k-points, light settings) to 22 s (320 k-points, spin-polarised, light settings) on 4 vCPUs, summing to 58 s.", "r²SCAN single point, 15 runs (spin-polarised): from 9 s (13 atoms, 384 k-points, light settings) to 63 s (26 atoms, 256 k-points, light settings) on 16 vCPUs (AMD EPYC), summing to 6.4 min.", "r²SCAN relaxation, 4 runs (13 atoms, spin-polarised): from 18 s (245 k-points, 5 steps) to 43 s (245 k-points, 6 steps) on 16 vCPUs (AMD EPYC), summing to 1.9 min.", "r²SCAN single point with band energies (13 atoms, 486 k-points, bands at 95 k-points, spin-polarised): 34 s on 16 vCPUs (AMD EPYC).", "r²SCAN single point with density of states (13 atoms, 144 k-points, 1,152-point k-mesh for the density of states, spin-polarised): 25 s on 16 vCPUs (AMD EPYC).", "r²SCAN+SOC single point with density of states (13 atoms, 144 k-points, 1,152-point k-mesh for the density of states): 51 s on 16 vCPUs (AMD EPYC).", "Together these used 2.8 vCPU-hours."]}}